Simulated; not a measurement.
{"formula": "MgCdTe2", "space_group": "R3m", "property": "vacancy", "of": {"defect": "Te vacancy", "site": ["Te", "3a", 0, 0, 0.8755], "charge": 0}, "method": {"name": "r²SCAN+rVV10 supercell, relaxed in a fixed cell", "program": "dft", "known_error": "In 25 pure metals the vacancy's energy was 0.3 eV from the measured one on average and up to 1.1 eV off, and five vacancies other than O's in compounds with a gap were 0.2 to 1.1 eV too low; no alloy or metallic compound was checked, and of magnetic compounds only two oxides, whose O vacancies were 0.3 and 0.9 eV too high."}, "notes": ["It is in a supercell of 64 atoms that repeats every 13.0 Å.", "In the compound the chemical potential of Te is at most its element's, and wherever it is lower, the vacancy costs less by as much.", "Only the neutral defect was calculated, though in a crystal with a gap a charged one may cost less.", "An element's sites are numbered in the order in which the structure lists them.", "The values leave out spin–orbit coupling.", "The remaining notes are on the crystal's structure and ground state.", "The gap in r²SCAN+rVV10 is typically 20 to 30% too narrow, by our tests.", "With spin–orbit coupling a gap in r²SCAN+rVV10 is usually too narrow, so it needn't be nearer the real one than the gap without."], "structure": {"cell": {"a": 4.585, "c": 22.399}, "sites": [["Mg", "3a", 0, 0, 0], ["Cd", "3a", 0, 0, 0.4986], ["Te", "3a", 0, 0, 0.3725], ["Te", "3a", 0, 0, 0.8755]], "relaxed_in": "r²SCAN+rVV10", "starting_structure": "a calculated one from the Alexandria database"}, "values": {"formation_energy_with_its_atom_put_in_its_element_eV": 2.99, "the_same_with_no_atom_moved_eV": 3.98, "element_as": "trigonal Te (space group P3_121)", "change_of_net_moment_muB": 0.0}, "ground_state": {"method": "r²SCAN+rVV10", "program": "dft", "energy_above_hull_meV_per_atom": 2, "magnetic_order": "none"}, "notes_on_the_results": {"notes": ["Of the sites that DFT relaxed, the cheapest is Te2.", "Relaxing moves the nearest atoms: 1 Mg by 0.61 Å outwards; 3 Cd by 0.77 Å inwards on average. The distances that shorten by 0.4 Å or more, to under 3.6 Å, are 3 Cd–Cd from 4.58 to 3.17 Å.", "The crystal's gap in r²SCAN+rVV10 is 1.85 eV, and the vacancy leaves no level deep in it, and no free electrons or holes. Its filled levels lie in the valence band or near it, so any electrons that it frees lie that low, which doesn't rule out a deep donor.", "A learned potential (PET-OMat) gave DFT its first guesses. It also pushed the atoms around this vacancy to look for other minima, and the lowest that it reached in that way led DFT to a higher form. From the undistorted crystal, DFT reached the same energy. Also relaxed: Te2 from a pushed guess, 0.03 eV higher (its largest move is Cd's 0.92 Å and its shortest new contact is Cd–Cd at 2.85 Å); Te1, 0.49 eV higher (its largest move is Cd's 1.20 Å and its shortest new contact is Cd–Mg at 3.50 Å)."]}, "run_times": {"this_property": ["The learned potential PET-OMat, relaxations of a supercell with a vacancy (63 atoms, 2 defect positions): 29 s on 16 vCPUs (Intel Xeon).", "r²SCAN+rVV10 relaxation in a fixed cell, 6 runs (4 k-points): from 35 s (63 atoms, 4 steps) to 63 s (63 atoms, 10 steps) on 16 vCPUs (AMD EPYC), summing to 5.0 min.", "r²SCAN+rVV10 single point, 14 runs (63 atoms): from 24 s (4 k-points) to 88 s (3×3×3 k-mesh) on 16 vCPUs (AMD EPYC), summing to 9.8 min.", "r²SCAN+rVV10 single point, 2 runs (4 atoms): 6 s (64 k-points) and 10 s (432 k-points) on 4 vCPUs (AMD EPYC).", "Together these used 4.1 vCPU-hours.", "Its runs, timed or not, include those on the perfect crystal, but not any shared ones behind its element's energy."]}}